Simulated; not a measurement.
{"formula": "Hf3TiO8", "space_group": "P-1", "property": "point defect", "of": {"defect": "Cr on Hf's site", "site": ["Hf", "2i", 0.2201, 0.794, 0.7704]}, "method": {"name": "r²SCAN supercell at one k-point, searched from several starting structures in PBEsol, relaxed in VASP, given its energies by single points in our DFT code, corrected for its size, and set against HSE06's band edges, with VASP's changes of energy in a larger supercell of 192 atoms", "program": "VASP 6.6.1 for the supercells' structures, with our DFT code for their energies, our DFT code for the band edges and the permittivity, and pydefect 0.10.1 for the correction", "known_error": "Twenty-nine levels of Ti to Cu, nearly all in tetrahedral semiconductors, were 0.2 eV from measured ones on average, but both in gaps of over 3.5 eV were 0.8 too high; formation energies were 0.5 eV off for Schottky and Frenkel pairs, nearly all in halides, and a like calculation of neutral oxygen vacancies was 0.8 eV off; those tests had no larger supercell. All those tests but the oxygen vacancies' had VASP's energies for the supercells, and not our DFT code's. The cells weren't relaxed again in our DFT code, which would usually change the energies only slightly. A capture's relaxation and emission peak are more sensitive to that."}, "notes": ["Only the nearest neighbours are listed, so longer bonds may be left out. An element's sites are numbered in the order in which the structure lists them. In such a compound of Ti, HSE06's gap may be too wide as well as too narrow, and the levels' depths err with it. The edges' error also passes into the formation energies of charged states, and of those with a shallow or localised carrier.", "The remaining notes are on the crystal's structure and ground state.", "In a wide-gap oxide of Ti, V, Nb, Ta, Mo or W, the gap in r²SCAN is typically 0 to 15% below the measured edge of absorption, by our tests."], "caution": "Some of these results are doubtful; see the notes after them.", "structure": {"cell": {"a": 5.044, "b": 5.26, "c": 10.203, "alpha": 90.66, "beta": 90.83, "gamma": 99.17}, "sites": [["Hf", "2i", 0.2154, 0.2859, 0.4804], ["Hf", "2i", 0.2183, 0.2916, 0.9786], ["Hf", "2i", 0.2201, 0.794, 0.7704], ["Ti", "2i", 0.2484, 0.7938, 0.2731], ["O", "2i", 0.0391, 0.0346, 0.6243], ["O", "2i", 0.0505, 0.0217, 0.1219], ["O", "2i", 0.0613, 0.533, 0.6248], ["O", "2i", 0.0633, 0.5293, 0.1342], ["O", "2i", 0.4273, 0.6471, 0.407], ["O", "2i", 0.426, 0.6567, 0.9168], ["O", "2i", 0.4337, 0.137, 0.3383], ["O", "2i", 0.4449, 0.16, 0.8323]], "relaxed_in": "r²SCAN", "starting_structure": "an ordered model of a disordered alloy, made by putting other elements into a structure from the Materials Project or the Crystallography Open Database and relaxing it with the learned potential PET-OMat"}, "values": {"host_band_gap_eV": 4.59, "stable_charges": [2, 1, 0, -1], "transition_levels": [{"charges": "+2/+1", "above_valence_band_eV": 1.12, "below_conduction_band_eV": 3.46}, {"charges": "+1/0", "above_valence_band_eV": 1.54, "below_conduction_band_eV": 3.05}, {"charges": "0/-1", "above_valence_band_eV": 2.05, "below_conduction_band_eV": 2.53}], "formation_energy_with_fermi_level_at_valence_band_top_eV": {"+2": -1.6, "+1": -0.48, "0": 1.06, "-1": 3.12}, "formation_energy_with_fermi_level_in_mid_gap_eV": 0.82, "growth_for_these_energies": {"favours_the_defect": "most", "chemical_potentials_from_elements_at_0_K_eV": {"Cr": -4.44, "Hf": -9.21}, "in_equilibrium_with": ["the phases into which the crystal would decompose, in its place", "O₂ gas at 1000 K and 1 bar", "solid HfO₂ from the Materials Project", "solid Cr₂O₃ from the Materials Project"]}, "unpaired_electrons": {"+2": 0, "+1": 1, "0": 2, "-1": 3}, "capture_of_a_carrier": {"charge_before": 0, "captures": "electron", "zero_phonon_line_eV": 2.53, "relaxation_energy_eV": 1.05, "mean_phonon_energy_meV": 73, "huang_rhys_factor": 14.4, "classical_barrier_to_nonradiative_capture_eV": 0.52, "emission_peak_if_radiative_eV": 1.48, "emission_width_at_300_K_eV": 0.69}}, "ground_state": {"method": "r²SCAN", "program": "our DFT code", "energy_above_hull_meV_per_atom": 27, "magnetic_order": "none"}, "notes_on_the_results": {"notes": ["Charges from +2 to −2 were calculated, in a supercell of 96 atoms whose images lie 10.5 Å apart. There, at one mean-value k-point, away from Γ, VASP relaxed 162 defect structures with PBEsol, and then, with r²SCAN, the best at each charge that the defect held. A relaxation stops, often at its first step in the second functional, once it is predicted to gain under 4 meV more in the first or 8 meV in the second, and that gain is counted. One that runs out of steps may have up to 50 meV left. The size correction (after Kumagai and Oba) uses a static permittivity of 18 to 30 by axis. Each of three sites of Hf had its own search through the charges. The numbers here are for the site Hf3, on which the defect costs least in r²SCAN, to within 0.05 eV, at a charge of 0.", "Aligned by the mean electrostatic potential, HSE06's valence-band top lies 0.67 eV below r²SCAN's, and its conduction-band bottom 0.63 eV above r²SCAN's, whose gap is 3.29 eV with the supercell's settings. These values leave out spin–orbit coupling, which hardly changes the ground state's gap. Unless it is said below, a deep level stays put while those edges move, so its depth changes by that edge's shift.", "The formation energies and levels are from single points in our DFT code with r²SCAN, at the same k-point, on the structures that VASP relaxed: the perfect cell's and the defect's at charges of +2, +1, 0, −1 and −2. The elements' energies are our DFT code's too, as the chemical potentials are. The structures, the spins, the orbitals that decide which states count, the changes in the larger supercell and the relaxation that follows a capture are VASP's. So are r²SCAN's own gap and band edges above, and the energy by which the perfect crystal traps a carrier, which therefore compares only roughly with the energies here. Any other structure's energy is VASP's, plus the two codes' difference at the nearest of those charges.", "With r²SCAN, VASP also relaxed the states that are stable or nearly so in a larger supercell, of 192 atoms whose images lie 13.4 Å apart, and corrected them likewise. That changed their energies by +0.11 eV at +2, +0.03 eV at +1, 0.00 eV at 0 and +0.01 eV at −1. The results include those changes, while the structures, the relaxation that follows a capture and any other state's energy are the first cell's. Counting from the valence-band top, the first cell alone gave (+2/+1) at 1.20 eV; (+1/0) at 1.57 eV; (0/−1) at 2.05 eV.", "At a charge of +2, it has 6 O at 1.68 to 2.43 Å, where Hf had 7 O at 2.01 to 2.28 Å (of which 1 O is now 2.87 Å away), and lies 0.3 Å off the site. At a charge of +1, with one unpaired electron and 80% of the atoms' spin on one Cr, it has 6 O at 1.69 to 2.36 Å, where Hf had 7 O at 2.01 to 2.28 Å (of which 1 O is now 2.87 Å away), and lies 0.3 Å off the site. At a charge of 0, with two unpaired electrons and 89% of the atoms' spin on one Cr, it has 6 O at 1.81 to 2.18 Å, where Hf had 7 O at 2.01 to 2.28 Å (of which 1 O is now 2.81 Å away), and lies 0.3 Å off the site. At a charge of −1, with three unpaired electrons and 96% of the atoms' spin on one Cr, it has 6 O at 1.92 to 2.12 Å, where Hf had 7 O at 2.01 to 2.28 Å (of which 1 O is now 2.79 Å away), and lies 0.3 Å off the site.", "These energies put the crystal 27 meV per atom above its competing phases of other formulas, which is within the functional's error, so it is taken as level with them, which narrows the chemical potentials' range or fixes them.", "At a charge of 0 the defect can capture an electron from the conduction-band bottom, which frees 2.53 eV. The atoms then move, by 2.0 amu^½ Å in mass-weighted distance, and give 1.05 eV to phonons, so the emission peaks at 1.48 eV. Of that relaxation, 0.29 eV is the correction for the cell's size, mostly for the ions' polarisation beyond it. The motion and its forces are only those within the cell. By the forces that set off that motion, the phonons' mean energy is 73 meV, and so the Huang–Rhys factor is 14. That makes the band 0.65 eV wide at half its height in the cold, and 0.69 eV at 300 K. The two states' parabolas cross 0.52 eV up, which is the classical barrier to capture without light. Any error in HSE06's gap passes into these energies. Stiff modes rule the phonons' mean energy, so the Huang–Rhys factor is a lower bound. This isn't the light of a transition within Cr's own d or f shells, which wasn't calculated. The electron is taken from its band's edge, though by this method it first traps itself in this crystal, by 0.73 eV, which would lower the zero-phonon line by as much. In our tests in GaN, this method's emission peaks were 0.15 to 0.9 eV too low.", "At a charge of 0 and −2 at least one starting structure didn't settle, or rearranged the whole cell, and is left out. Where Cr has a partly filled d or f shell, its levels are less sure, since r²SCAN misplaces such a shell.", "The levels on the other sites are only for information, and are from r²SCAN's energies in the first supercell, counted from HSE06's valence-band top. On Hf1 it costs 0.03 eV less in mid-gap, and has (+2/+1) at 1.31 eV; (+1/0) at 1.32 eV; (0/−1) at 1.82 eV. On Hf2 it costs 0.15 eV more in mid-gap, and has (+2/+1) at 1.10 eV; (+1/0) at 1.35 eV; (0/−1) at 1.88 eV; (−1/−2) at 3.99 eV.", "With the Fermi level at the valence-band top, the formation energy is 9.82 eV at a charge of −2. By these runs that charge is never stable, and in a larger cell the defect may not keep it.", "O₂ is taken as no richer than at 1000 K and 1 bar, and all else is at 0 K. With the Fermi level less than 0.80 eV above the valence-band top, or less than 1.47 eV below the conduction-band bottom, its energy is below zero, so it would form until it had pushed the Fermi level back."]}, "run_times": {"this_property": ["Our DFT code, r²SCAN single point, 7 runs: from 21 s (24 atoms, 40 k-points) to 3.7 min (96 atoms, 1 k-point, spin-polarised, charged cell) on 4 vCPUs (Intel Xeon), summing to 15 min.", "Our DFT code, HSE06 single point with band energies (24 atoms, 18 k-points, bands at 7 k-points): 2.8 min on 16 vCPUs (AMD EPYC).", "Our DFT code, r²SCAN single point with band energies (24 atoms, 72 k-points, bands at 4 k-points): 32 s on 4 vCPUs (Intel Xeon 6975P-C).", "Our DFT code, r²SCAN DFPT Γ-point phonons, permittivity and Born charges with their ground state (24 atoms, 40 k-points, further k-points of its own for the field's response): 3.3 min on 16 vCPUs (Intel Xeon).", "pydefect, finite-size charge corrections, 110 runs: 2 to 5 s each on 4 vCPUs, summing to 5.7 min.", "Its runs, timed or not, include those on the perfect crystal, and any on an element, but not those behind its hull of competing phases."]}}